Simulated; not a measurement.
{"formula": "YAsP4", "space_group": "P2_1/m", "property": "band gap under pressure", "method": {"name": "r²SCAN, from cells of slightly less and more volume with the shape and atoms relaxed, at 0 K", "program": "dft", "known_error": "In our tests of r²SCAN on nine mostly stiff crystals without moments, the gap's dE/d ln V was on average 1.0 eV from the measured one and its dE/dP 7 meV per GPa, though a soft crystal's error per GPa can be many times that."}, "caution": "Some of these results are doubtful; see the notes after them.", "structure": {"cell": {"a": 5.004, "b": 9.553, "c": 5.418, "beta": 101.84}, "sites": [["Y", "2e", 0.014, 0.25, 0.1562], ["As", "2e", 0.7368, 0.25, 0.6109], ["P", "4f", 0.2887, 0.0255, 0.9042], ["P", "4f", 0.3827, 0.0886, 0.5481]], "relaxed_in": "r²SCAN", "starting_structure": "a calculated one, made by putting other elements into a structure from the Materials Project or the Crystallography Open Database and relaxing it with the learned potential PET-OMat"}, "values": {"gap_slope_with_pressure_meV_per_GPa": -5.2, "gap_slope_with_log_volume_eV": 0.35, "least_direct_gap_slope_with_log_volume_eV": -0.62, "hydrostatic_bulk_modulus_GPa": 67.7}, "ground_state": {"method": "r²SCAN", "program": "dft", "energy_above_hull_meV_per_atom": 15, "band_gap_eV": 0.44, "magnetic_order": "none"}, "notes_on_the_results": {"notes": ["With 2% less and more volume (steps of 0.02 in ln V), and the shape and atoms relaxed, the pressure changes by +1.40 and −1.30 GPa, which is a bulk modulus of 67.7 GPa. Each 1% of volume changes a by 0.45%, b by 0.24% and c by 0.27%, and the angles too.", "The r²SCAN gap changes by −8 meV when squeezed and by +6 meV when stretched, so dE/d ln V is 0.35 eV and dE/dP is −5.2 meV per GPa.", "The least direct gap changes by +13 meV when squeezed and by −12 meV when stretched, so its dE/d ln V is −0.62 eV and its dE/dP is 9.2 meV per GPa.", "A slope of under 1 eV in the volume is within the method's error, so even its sign is unsure.", "The remaining notes are on the crystal's structure and ground state.", "In r²SCAN, a gap as narrow as this crystal's is often half the real one, or less."]}, "run_times": {"this_property": ["r²SCAN relaxation in a fixed cell, 7 runs (12 atoms, 168 k-points): from 10 s (1 step) to 24 s (6 steps) on 16 vCPUs (AMD EPYC), summing to 2.1 min.", "r²SCAN single point with band energies, 3 runs (12 atoms, bands at 83 k-points): from 9 s (108 k-points) to 13 s (84 k-points) on 16 vCPUs (AMD EPYC), summing to 32 s.", "Together these used 43 vCPU-minutes."]}}